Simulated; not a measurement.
{"formula": "SrAcVO4", "space_group": "I4mm", "property": "electric field gradients and quadrupole couplings", "method": {"name": "r²SCAN+U (U = 1 eV on V)", "program": "dft", "known_error": "In our tests on 74 crystals, none a known magnet or with a U, 83 quadrupole couplings lay typically 10% from the measured ones, but small ones can be far off, and in four salts with nearly degenerate d orbitals Fe's Mössbauer splittings were mostly 1.6 to 3 times too large."}, "notes": ["The gradients are for atoms at rest. Vzz is the tensor's principal value of largest size. A coupling is the size of eQVzz/h, for the isotope's tabulated quadrupole moment Q (Stone, IAEA, INDC(NDS)-0833, 2021). A site's number counts its element's sites in the structure's order.", "We haven't compared a gradient at Ac with measurement, so the known error doesn't cover it.", "The gradients are those of the magnetic state, whose order, uneven filling of the orbitals or slight distortion can give a site a gradient or an asymmetry that the structure's symmetry forbids. Where it makes a site's atoms differ, the largest is given. An NQR line leaves out the hyperfine field of that order, which would split it.", "The values leave out spin–orbit coupling.", "The remaining notes are on the crystal's structure and ground state.", "In our tests on oxides, the gap in r²SCAN with a U missed measured ones by 0.5 eV on average, and was about as often too wide as too narrow.", "r²SCAN+U can choose the wrong magnetic order, or give one to a crystal that really has none."], "caution": "The crystal's structure or ground state is in some doubt; see the notes after the results.", "values": {"sites": {"Sr": {"Vzz_1e21_V_per_m2": -3.13, "asymmetry": 0.0, "isotope": "87Sr", "quadrupole_coupling_size_MHz": 23.1, "highest_NQR_line_MHz": 3.85}, "Ac": {"Vzz_1e21_V_per_m2": -24.2, "asymmetry": 0.0}, "V": {"Vzz_1e21_V_per_m2": -4.85, "asymmetry": 0.0, "Vzz_axis": "along c (towards a neighbouring O)", "isotope": "51V", "quadrupole_coupling_size_MHz": 6.09, "highest_NQR_line_MHz": 1.31}, "O1": {"Vzz_1e21_V_per_m2": 0.35, "asymmetry": 0.01, "isotope": "17O", "quadrupole_coupling_size_MHz": 0.215, "highest_NQR_line_MHz": 0.064}, "O2": {"Vzz_1e21_V_per_m2": 0.54, "asymmetry": 0.0, "isotope": "17O", "quadrupole_coupling_size_MHz": 0.333, "highest_NQR_line_MHz": 0.1}, "O3": {"Vzz_1e21_V_per_m2": -2.56, "asymmetry": 0.7, "isotope": "17O", "quadrupole_coupling_size_MHz": 1.59, "highest_NQR_line_MHz": 0.441}}}, "structure": {"cell": {"a": 3.9, "c": 12.975}, "sites": [["Sr", "2a", 0, 0, 0], ["Ac", "2a", 0, 0, 0.2863], ["V", "2a", 0, 0, 0.6363], ["O", "2a", 0, 0, 0.4734], ["O", "2a", 0, 0, 0.8072], ["O", "4b", 0, 0.5, 0.1427]], "relaxed_in": "r²SCAN+U (U = 1 eV on V)", "starting_structure": "a calculated one from the Alexandria database"}, "ground_state": {"method": "r²SCAN+U", "program": "dft", "energy_above_hull_meV_per_atom": 0, "magnetic_order": "antiferromagnetic"}, "notes_on_the_results": {"notes": ["By Löwdin's projections, V's d orbitals hold 3.32 electrons, and dxy + dx²−y² − (dxz + dyz)/2 − dz² is −0.71, with z along the axis of Vzz. These counts move charge from anions to cations, so they compare only between sites with like neighbours, and to about 0.03 electron. A positive imbalance makes Vzz more positive, but uneven p orbitals, which aren't counted, often outweigh it.", "The remaining notes are on the crystal's structure and ground state.", "The electrons with a U may settle in several states, and this is the lowest that a search found in this cell."]}, "run_times": {"this_property": ["r²SCAN+U single point with electric field gradients (14 atoms, 200 k-points, spin-polarised): 37 s on 16 vCPUs (Intel Xeon).", "r²SCAN+U single point (14 atoms, 200 k-points, spin-polarised): 35 s on 16 vCPUs (Intel Xeon).", "Together these used 19 vCPU-minutes."]}}